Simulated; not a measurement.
{"property": "core-level binding energies and their shifts (XPS)", "surface": "amorphous SiO₂ with 4.1 OH per nm²", "species": "What this step leaves on the surface.", "step": "First ligand exchange, on amorphous SiO₂ with 4.1 OH per nm²: SiH₂(NEt₂)₂ binds at O–H and loses NEt₂ as HNEt₂", "equation": "O–H* + SiH₂(NEt₂)₂ → O–SiH₂(NEt₂)* + HNEt₂", "notation": "A star marks what is bound to the surface. NEt₂ is diethylamido.", "molecules": ["SiH₂(NEt₂)₂, bis(diethylamino)silane (BDEAS)", "HNEt₂, diethylamine"], "structure_from": "r²SCAN+rVV10 in our DFT code relaxed it, after a search with a learned potential. In that functional the step's energy is -1.38 eV, where a negative one is downhill. That doesn't show that the step occurs, and the product may have lower forms.", "series": ["Core levels after a step on several surfaces: SiH₂(NEt₂)₂ binds at X–H and loses NEt₂ as HNEt₂, changing the surface", "Core levels after a step on amorphous SiO₂ with 4.1 OH per nm²: SiH₂L₂ binds at O–H and loses L as HL, changing the ligand L", "Core levels after a step on amorphous SiO₂ with 4.1 OH per nm²: a precursor of Si binds at O–H and loses NEt₂ as HNEt₂, changing the rest of the precursor", "Core levels after a step on amorphous SiO₂ with 4.1 OH per nm²: SiH₂(NEt₂)₂ binds at O–H and loses L as HL, changing which ligand L reacts", "Core levels after a step on amorphous SiO₂ with 4.1 OH per nm²: SiH₂(NEt₂)₂ loses one NEt₂ after another, the first as it arrives from the gas, changing the number of ligands already lost"], "slab": "The slab was cut from a glass that the learned potential PET-MAD-S 1.6 quenched from the melt, and that r²SCAN+rVV10 relaxed to zero stress. Its lower part is held, and the cut bonds there are capped with H or OH. That potential chose which silanols to condense, and annealed the top, and r²SCAN+rVV10 then chose among several forms. Here its cell has 60 O, 30 Si, 23 H, 4 C and N in all, on 1.45 nm², which makes 0.69 of the added species per nm². This is one patch of 1.5 nm² of one glass, whose sites differ from each other and from other patches'. It has strained small rings, and hollows about 5 Å deep. The clean face is metastable, as a rearranged form of a slab of 101 atoms lies about 1.6 eV lower in r²SCAN+rVV10.", "definition": "A binding energy is the energy that takes one electron out of that atom's core shell, with the other electrons relaxed and the nuclei held, as in the main line of an X-ray photoelectron spectrum (XPS). It counts from the clean face's vacuum level, with the substrate's own lines held where they are on the clean face, as spectra are aligned in practice. A measured spectrum counts from the sample's Fermi level, and so lies several eV lower, so it's the distances between the lines here, the substrate's included, that compare with one. A shift is this line less the other, so that a positive one is a higher binding energy. Its initial-state part is the change in the depth of the shell's Kohn–Sham level without a hole, and its final-state part is the rest, which is negative where the hole is better screened. Satellites, multiplets and vibrations are left out.", "method": "Plane-wave PAW DFT in VASP 6.6.1, in r²SCAN, HSE06 and PBEsol, all on that one structure, with a cutoff of 450 eV, real-space projectors, Gaussian smearing of 0.05 eV, the Γ point, and the Coulomb kernel cut off across the vacuum. The PAW files are O, Si_GW, H, C and N_GW. Each energy is the difference of two self-consistent total energies, with and without the hole (ΔSCF). The hole is spherical and has no spin, and the rest of the core is frozen. The runs have no spin. The electron leaves the slab. Our own classical correction turns the thin slab, with a hole in every cell, into a thick solid with one hole. It treats the hole as a charge in a layered dielectric (after Komsa and Pasquarello, Phys. Rev. Lett. 110, 095505, 2013), whose permittivity is the slab's own answer to a field in r²SCAN. With a hole the bands' fillings are held, with few or no empty bands, so VASP's warnings of too few bands and of their order are expected. The energy is minimised until a step gains under 3 meV, or for at most 16 steps (twice, if those still gain over 30), in PBEsol from the ground state's orbitals, and then in each other functional from the last one's. That aims at the state which grows out of the ground state, though where the hole pulls an empty level down, electrons can drift into it. Charges are Bader's, from critic2, and count the hole's own. They're only a rough guide to a shift, since a hole makes its atom's basin swell, and the border between two atoms of one element moves easily. So a species' gain of Bader electrons overstates what the hole draws from the slab, most of all where its atom is bonded to the surface. A bond here is a distance within about 0.4 Å of the sum of two covalent radii. For H that is 0.3 Å, so a line's fragment may be named without an H that bridges to the surface.", "scale": "The calculation gives only differences, so each functional is made to match one measured line of each element, which no shift depends on: Si 2p3/2 at 107.1 eV in SiH4 gas (our estimate from the 107.3 eV that Ozaki et al., 2016 give for Si 2p, which we take for the doublet's centre); N 1s at 405.52 eV in NH3 gas (as given by Jana and Herbert, 2023); C 1s at 290.84 eV in CH4 gas (as given by Wang and Chong, 2025); O 1s at 539.9 eV in H2O gas (as given by Ozaki et al., 2016).", "known_errors": "Our lab check was on OH, water and small molecules on oxides, half of them on TiO₂. r²SCAN missed 14 measured shifts between two lines of one element in one sample by 0.30 eV on average, or 11% of their mean size (HSE06 by 0.31 eV and PBEsol by 0.29 eV), and by 1.1 at most, and had the right sign in 14 of the 14 of 0.2 eV or more. It missed 4 distances between lines of unlike elements by 0.34 eV on average, or 0.16% (HSE06 by 0.26 eV and PBEsol by 0.53 eV), and by 0.5 at most. That met our own marks. It had no case like this one, with such a species on this sort of substrate, so these values' errors may be larger. On the molecules by which we chose the PAW files, r²SCAN's shifts differed on average from those of all-electron PySCF, whose whole core relaxes, by 0.18 eV for Si (7%; 6 molecules; 0.11 eV in the final-state part alone), 0.04 eV for N (1%; 8 molecules; 0.02 eV in the final-state part alone), 0.05 eV for C (1%; 10 molecules; 0.03 eV in the final-state part alone) and 0.03 eV for O (2%; 8 molecules; 0.05 eV in the final-state part alone). In tests on a few insulators and semiconductors, a line moved by 0.03 eV on average and 0.16 at most with the holes twice as far apart, at the same coverage (21 holes, in PBEsol); by 0.03 eV on average and 0.10 at most with a thicker slab (9 holes, in PBEsol); by 0.01 eV on average and 0.08 at most with a finer k-mesh (15 holes, in PBEsol); by 0.03 eV on average and 0.13 at most with a cutoff of 600 eV and exact projectors (9 holes, in r²SCAN). Between our thin slabs of one compound, the distance of the substrate's own lines from each other varies by up to about 0.4 eV (0.7 in SrTiO₃). No shift of a surface species from a free molecule was checked against measurements, and such a one also has the error of the face's vacuum level. The lines are for this coverage, and include the field of the species in the other cells. In three PBEsol tests outside metals, a quarter of the coverage moved a line by 0.14 to 0.37 eV, or 14 to 27% of the species' change to the vacuum level. A line also depends on its structure: bonds 0.02 Å shorter moved one molecule's Hf 4f by 0.22 eV.", "substrate": {"about": "Its own lines are of a hole on one atom near the clean slab's middle, which is only 5 Å under its outermost atoms, moved by their initial-state shifts to the mean of that element's atoms there.", "binding_energy_eV": {"Si 2p3/2": {"r²SCAN": 108.86, "HSE06": 108.91, "PBEsol": 108.59}, "O 1s": {"r²SCAN": 538.2, "HSE06": 538.17, "PBEsol": 538.16}}, "standard_deviation_of_those_atoms'_levels_in_r²SCAN_eV": {"Si": 0.18, "O": 0.16}, "electronic_permittivity_in_the_slab's_middle_in_r²SCAN": 2.3, "change_of_the_vacuum_level_from_the_clean_face's_in_r²SCAN_eV": -0.15}, "lines": [{"line": "Si 2p3/2", "atom": "Si1", "which_is": "Si in C4H12NSi, bonded to 2 H and N, and to O of the surface", "atoms_like_it_with_itself": 1, "bond_lengths_ang": {"H": [1.48, 1.48], "N": [1.76], "surface O": [1.63]}, "height_over_the_clean_face's_outermost_heavy_atom_ang": 0.8, "binding_energy_eV": {"r²SCAN": 107.44, "HSE06": 107.48, "PBEsol": 107.32}, "shifts": [{"from": "the substrate's own line", "eV": {"r²SCAN": -1.42, "HSE06": -1.44, "PBEsol": -1.27}, "initial-state_part_in_r²SCAN_eV": -1.34, "final-state_part_in_r²SCAN_eV": -0.08}, {"from": "free SiH2(NEt2)2's Si bonded to 2 H and 2 N", "eV": {"r²SCAN": 1.32, "HSE06": 1.31, "PBEsol": 1.26}, "initial-state_part_in_r²SCAN_eV": 1.66, "final-state_part_in_r²SCAN_eV": -0.34}], "in_r²SCAN": {"bader_charge_without_and_with_the_hole_e": [2.88, 2.49], "species'_gain_of_bader_electrons_with_the_hole": 0.23, "correction_for_the_hole's_images_already_included_eV": 2.42}}, {"line": "N 1s", "atom": "N2", "which_is": "N in C4H12NSi, bonded to 2 C and Si", "atoms_like_it_with_itself": 1, "bond_lengths_ang": {"C": [1.48, 1.49], "Si": [1.76]}, "hydrogen_bonds": ["accepted from O, 1.66 Å from the H"], "height_over_the_clean_face's_outermost_heavy_atom_ang": 0.3, "binding_energy_eV": {"r²SCAN": 404.36, "HSE06": 404.42, "PBEsol": 404.49}, "shifts": [{"from": "free SiH2(NEt2)2's N bonded to 2 C and Si", "eV": {"r²SCAN": 0.82, "HSE06": 0.84, "PBEsol": 0.79}, "initial-state_part_in_r²SCAN_eV": 1.44, "final-state_part_in_r²SCAN_eV": -0.62}], "in_r²SCAN": {"bader_charge_without_and_with_the_hole_e": [-1.52, -1.32], "species'_gain_of_bader_electrons_with_the_hole": 0.14, "correction_for_the_hole's_images_already_included_eV": 2.4}}, {"line": "C 1s", "atom": "C3", "which_is": "C in C4H12NSi, bonded to 2 H, N and C", "atoms_like_it_with_itself": 2, "bond_lengths_ang": {"H": [1.09, 1.09], "N": [1.48], "C": [1.52]}, "height_over_the_clean_face's_outermost_heavy_atom_ang": -0.7, "binding_energy_eV": {"r²SCAN": 291.14, "HSE06": 291.18, "PBEsol": 291.11}, "shifts": [{"from": "free SiH2(NEt2)2's C bonded to 2 H, N and C", "eV": {"r²SCAN": -0.02, "HSE06": -0.02, "PBEsol": -0.08}, "initial-state_part_in_r²SCAN_eV": 0.71, "final-state_part_in_r²SCAN_eV": -0.73}], "in_r²SCAN": {"bader_charge_without_and_with_the_hole_e": [0.36, -0.76], "species'_gain_of_bader_electrons_with_the_hole": 0.08, "range_of_the_like_atoms'_initial-state_shifts_from_this_one_eV": [0.0, 0.21], "correction_for_the_hole's_images_already_included_eV": 2.33}}, {"line": "C 1s", "atom": "C4", "which_is": "C in C4H12NSi, bonded to 3 H and C", "atoms_like_it_with_itself": 2, "bond_lengths_ang": {"H": [1.09, 1.09, 1.09], "C": [1.52]}, "height_over_the_clean_face's_outermost_heavy_atom_ang": -0.2, "binding_energy_eV": {"r²SCAN": 290.17, "HSE06": 290.18, "PBEsol": 290.13}, "shifts": [{"from": "free SiH2(NEt2)2's C bonded to 3 H and C", "eV": {"r²SCAN": -0.04, "HSE06": -0.04, "PBEsol": -0.1}, "initial-state_part_in_r²SCAN_eV": 0.56, "final-state_part_in_r²SCAN_eV": -0.6}], "in_r²SCAN": {"bader_charge_without_and_with_the_hole_e": [-0.02, -1.1], "species'_gain_of_bader_electrons_with_the_hole": 0.06, "range_of_the_like_atoms'_initial-state_shifts_from_this_one_eV": [0.0, 0.14], "correction_for_the_hole's_images_already_included_eV": 2.35}}, {"line": "O 1s", "atom": "O5", "which_is": "surface O bonded to Si, and to Si of the species", "atoms_like_it_with_itself": 1, "bond_lengths_ang": {"Si": [1.61], "species Si": [1.63]}, "height_over_the_clean_face's_outermost_heavy_atom_ang": -0.4, "binding_energy_eV": {"r²SCAN": 538.13, "HSE06": 538.08, "PBEsol": 538.12}, "shifts": [{"from": "the substrate's own line", "eV": {"r²SCAN": -0.08, "HSE06": -0.09, "PBEsol": -0.04}, "initial-state_part_in_r²SCAN_eV": -0.11, "final-state_part_in_r²SCAN_eV": 0.03}], "in_r²SCAN": {"bader_charge_without_and_with_the_hole_e": [-1.62, -0.9], "correction_for_the_hole's_images_already_included_eV": 2.31}}], "agreement_of_the_functionals": {"shifts_whose_sign_they_agree_on": 3, "shifts_whose_sign_they_disagree_on": 0, "other_shifts_within_0.1_eV_of_zero_in_one_or_more": 3, "their_mean_span": "0.08 eV, or 12% of the shifts' mean size"}, "clean_face's_top_atoms'_binding_energies_in_r²SCAN_eV": ["O bonded to H and Si, 0.0 Å deep: 537.80", "O bonded to H and Si, 0.4 Å deep: 538.92", "Si bonded to 4 O, 1.7 Å deep: 108.88", "O bonded to 2 Si, 2.8 Å deep: 538.15"], "structure": {"about": "In Å, with z along the outward normal. The atoms with lines are numbered, and the rest of the species and the slab's nearest atoms follow.", "cell_ang": [[12.048, 0.0, 0.0], [-0.184, 12.041, 0.0], [0.0, 0.0, 23.0]], "atoms": ["Si1 0.00 0.00 0.00", "N2 1.15 1.24 -0.49", "C3 2.14 0.85 -1.53", "C4 3.21 -0.13 -1.07", "O5 -0.31 -1.02 -1.24", "H -1.23 0.70 0.42", "H 0.55 -0.81 1.12", "C 1.74 1.89 0.70", "C 2.59 3.10 0.38", "H 2.77 -1.07 -0.71", "H 3.82 0.28 -0.27", "H 3.87 -0.37 -1.90", "H 2.60 1.76 -1.91", "H 1.57 0.42 -2.36", "H 0.90 2.20 1.34", "H 2.33 1.17 1.28", "H 3.50 2.83 -0.16", "H 2.04 3.84 -0.21", "H 2.90 3.59 1.31", "Si -1.24 -1.23 -2.54", "H 0.23 2.50 -1.05", "O -0.82 -0.12 -3.62", "O -0.98 -2.75 -3.10", "O 2.46 -0.06 -4.80", "O -2.79 -0.96 -2.18", "O 2.23 2.60 -4.40", "O -0.43 3.27 -1.21", "O 0.68 5.71 -1.59", "O 3.45 -2.40 -3.75", "H -2.23 2.95 -1.13", "O -5.31 -1.23 -2.08", "Si 1.82 1.33 -5.37", "Si -0.33 4.55 -2.17", "H -4.00 1.75 -0.95", "O 5.26 -3.33 -2.08", "O -4.31 0.83 -0.84", "Si 2.52 -1.70 -4.88", "O 2.48 5.20 -3.33", "Si 1.69 4.14 -4.29", "O 0.20 1.31 -5.48", "O 1.03 -2.23 -4.63", "Si 4.06 -3.75 -3.06", "O -3.15 3.11 -1.40"]}, "run_times": ["the ground state of a slab in VASP, in PBEsol and then r²SCAN and then HSE06, with its answer to a field (118 atoms): 1,006 s on 16 vCPUs (AMD EPYC).", "a core hole of a slab in VASP, in PBEsol and then r²SCAN and then HSE06, 5 runs (118 atoms): 384 to 567 s each on 16 vCPUs (AMD EPYC, Intel Xeon)."]}